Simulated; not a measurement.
{"formula": "Cs2NaTlBi2", "space_group": "Ibam", "property": "refractive index and optical absorption", "method": {"name": "r²SCAN+rVV10 by independent particles, moved to HSE06's gap, without excitons, local fields, phonons or spin–orbit coupling", "program": "dft", "known_error": "In our test on PbTe, whose gap spin–orbit coupling nearly closes, this method falsely made it a solar cell of 28% efficiency."}, "notes": ["If p, d or f levels of Tl and Bi form a band edge, spin–orbit coupling mixes them, which can brighten a weak or forbidden transition, though not one that parity forbids, and can shrink the spread between polarisations.", "Coordinates of k are in the reciprocal axes of the conventional cell.", "The remaining notes are on the crystal's structure and ground state.", "Without spin–orbit coupling, the gap in r²SCAN+rVV10 of a compound of Pb, Bi or Po can be far wider than the real one, as it is in PbTe and Bi₂Te₃.", "With spin–orbit coupling a gap in r²SCAN+rVV10 is usually too narrow, so it needn't be nearer the real one than the gap without."], "caution": "Some of these results are doubtful; see the notes after them.", "values": {"refractive_index_at_long_wavelengths": 3.45, "electronic_permittivity": 11.9, "refractive_index_at_589_nm": 2.86, "refractive_index_at_589_nm_by_polarisation": {"along a": 3.1, "along b": 3.12, "along c": 2.54}, "birefringence_at_long_wavelengths": 0.473, "birefringence_at_589_nm": 0.576, "abbe_number": null, "onset_of_direct_absorption_at_1_per_μm_eV": 0.78, "onset_above_band_gap_eV": 0.33, "onset_of_direct_absorption_at_10_per_μm_eV": 1.22, "direct_absorption_at_589_nm_per_μm": 33, "efficiency_of_an_ideal_solar_cell_0.5_μm_thick_by_direct_absorption_percent": 10.2}, "structure": {"cell": {"a": 7.546, "b": 17.403, "c": 7.553}, "sites": [["Cs", "8j", 0.2426, 0.1682, 0], ["Na", "4a", 0, 0, 0.25], ["Tl", "4b", 0.5, 0, 0.25], ["Bi", "8j", 0.2272, 0.4018, 0]], "relaxed_in": "r²SCAN+rVV10", "starting_structure": "a calculated one from the Alexandria database"}, "ground_state": {"method": "r²SCAN+rVV10", "program": "dft", "energy_above_hull_meV_per_atom": 0, "magnetic_order": "none"}, "notes_on_the_results": {"notes": ["Spin–orbit coupling takes much of HSE06's gap, so this spectrum, which lacks it, may be far from the real one.", "Every transition is moved up by 0.22 eV, which makes the least direct gap 0.54 eV, as in HSE06. The band gap in HSE06 is 0.45 eV, and without phonons nothing is absorbed between the two.", "The transition across r²SCAN+rVV10's least direct gap, at the zone-boundary point k = (0, 1, 0), is forbidden or nearly so: its Kane energy 2|p|²/m is under 0.01 eV. The first transition at that point whose mean Kane energy is 1 eV or more lies 0.86 eV higher.", "Some polarisation reaches 1 per μm at 0.68 eV, and at 0.94 eV all of them do, a spread of 0.26 eV. By axis, it is first reached at 0.68 eV along a, 0.94 eV along b and 0.81 eV along c.", "Up to 8 eV, the mean ε₂, smoothed by 0.1 eV, has peaks of 12 at 1.8 eV, 9.5 at 2.6 eV and 12 at 3.5 eV.", "Light of 589 nm lies above the direct gap, so the index there is the real part of a complex one, which we haven't tested and which can change fast with the wavelength. The mean index doesn't rise from 656 nm to 486, where it is 3.35 and 3.09, so it has no Abbe number.", "Sunlight (AM1.5G) offers 66.8 mA/cm² above the band gap of 0.45 eV, of which a film 500 nm thick on a mirror, with no reflection at its front, absorbs 57.8 by direct transitions. With only the radiative loss of a perfect absorber with that gap, a film's efficiency would be 10.2%.", "Spin–orbit coupling, which is left out, leaves little or no band gap, and may move the onsets too. A solar cell's efficiency could be far from this one.", "The onsets share the error of HSE06's gap. In our tests on 27 semiconductors to which it gave under 1 eV, HSE06 missed the measured gap by 0.2 eV on average.", "The remaining notes are on the crystal's structure and ground state.", "Spin–orbit coupling takes the ground state's density of states at the Fermi level from 0.00 to 0.24 per eV per atom."]}, "run_times": {"this_property": ["HSE06 single point with band energies, 3 runs (12 atoms, 32 k-points): from 28 s (bands at 4 k-points) to 46 s (bands at 7 k-points) on 32 vCPUs (Intel Xeon), summing to 1.7 min.", "r²SCAN+rVV10 single point with independent-particle optics (12 atoms, 64 k-points, 153 bands, k·p interpolation between the k-points): 3.7 min on 4 vCPUs (Intel Xeon).", "r²SCAN+rVV10 single point with independent-particle optics (12 atoms, 64 k-points, 1 k-point for the optics, 18 empty bands): 92 s on 4 vCPUs (Intel Xeon).", "Together these used 75 vCPU-minutes."]}}